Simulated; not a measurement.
{"formula": "KHg2InS4", "space_group": "I222", "property": "effective masses", "method": {"name": "r²SCAN+rVV10 without spin–orbit coupling or phonons, as the bare bands' conductivity masses, averaged over each edge's carriers at 300 K", "program": "The DFT code and BoltzTraP2 26.3.1", "known_error": "In our tests against HSE06 with spin–orbit coupling, r²SCAN's mean masses were 8% off for the electrons of 12 semiconductors and 13% off for the holes of nine, which were mostly too light."}, "notes": ["A carrier's mass is the harmonic mean over directions.", "The distance to the next band is the least at one k-point, among the states within 0.1 eV of the edge.", "Spin–orbit coupling on its heavy atoms can change the masses markedly.", "Coordinates of k are in the reciprocal axes of the conventional cell.", "The remaining notes are on the crystal's structure and ground state.", "The gap in r²SCAN+rVV10 is typically 20 to 30% too narrow, by our tests."], "caution": "Some of these results are doubtful; see the notes after them.", "structure": {"cell": {"a": 6.696, "b": 7.714, "c": 8.283}, "sites": [["K", "2a", 0, 0, 0], ["Hg", "4j", 0, 0.5, 0.1877], ["In", "2c", 0, 0, 0.5], ["S", "8k", 0.218, 0.1834, 0.3281]], "relaxed_in": "r²SCAN+rVV10", "starting_structure": "a calculated one from the Alexandria database"}, "values": {"electron_mass_mₑ": 0.3, "electron_masses_by_direction_mₑ": {"along a": 0.21, "along b": 0.33, "along c": 0.5}, "electron_density_of_states_mass_mₑ": 0.32, "effective_density_of_conduction_states_at_300_K_per_cm3": 4.5e+18, "conduction_bottom_at": "Γ", "distance_to_the_next_conduction_band_eV": 2.12, "hole_mass_mₑ": 2.0, "hole_masses_by_direction_mₑ": {"along b": 1.1, "along c": 2.5, "along a": 3.9}, "hole_density_of_states_mass_mₑ": 4.7, "effective_density_of_valence_states_at_300_K_per_cm3": 2.5e+20, "valence_top_at": "zone-boundary point k = (0, 0, 1)", "distance_to_the_next_valence_band_eV": 0.1}, "ground_state": {"method": "r²SCAN+rVV10", "program": "dft", "energy_above_hull_meV_per_atom": 15, "magnetic_order": "none"}, "notes_on_the_results": {"notes": ["HSE06 puts the valence top near k = (0.8, 0, 0), so the holes' masses may differ from these."]}, "run_times": {"this_property": ["r²SCAN+rVV10 single point with band energies (8 atoms, 45 k-points, bands at 51 k-points): 31 s on 4 vCPUs (Intel Xeon).", "r²SCAN+rVV10 single point with band energies, 5 runs (8 atoms, 45 k-points): from 11 s (bands at 320 k-points) to 21 s (bands at 289 k-points) on 16 vCPUs, summing to 73 s.", "BoltzTraP2, band interpolation and Boltzmann transport (8 atoms, 5 bands, 682 irreducible k-points): 23 s on 4 vCPUs (Intel Xeon).", "Together these used 23 vCPU-minutes."]}}